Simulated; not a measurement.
{"material": "amorphous Sr₀.₆Si₀.₄O₁.₀₂N₀.₂₅ on GaN", "family": "amorphous insulators on GaN and silicon carbide", "design": {"channel": "GaN", "host": "Sr", "guest": "Si", "share": 0.4, "nitrogen": 0.2}, "what": "one cell of amorphous Sr₀.₆Si₀.₄O₁.₀₂N₀.₂₅", "formula": "Sr29N12O49Si19", "method": "Quenched from the melt with the learned potential PET-MAD, which also gave the vibrations, and relaxed with its cell in r²SCAN (our DFT code). The gap with vibrations is from one snapshot, so its difference from the gap at rest is noisy. A gap is at Γ. It passes over one filled level for every 20 anions, and up to as many empty ones that are spread over fewer than ten atoms. The optical permittivity is from r²SCAN in VASP.", "check_against_measurements": {"summary": "Barriers for holes were compared with 18 photoemission values from three groups, mostly of simple oxides on GaN. A change of insulator within one group's values was 0.63 eV off, against 1.03 eV for predicting no change, but among the metal oxides alone it was hardly better than predicting no change. Barriers for electrons failed the same check (1.6 eV off, no better than no change), and oxynitrides, the interface's own dipole and the other properties are unchecked.", "properties": {"barrier for holes": {"bar": "missed, with an error in a change of 0.63 eV, where 0.5 was allowed and predicting no change gives 1.03", "least_change_taken_as_resolved": "0.65 eV"}}, "failed": {"barrier for electrons": "an error in a change of 1.63 eV, against a bar of 0.50 and 1.60 for predicting no change"}}, "known_limit": "Against 12 measured cases on GaN and SiC, ten of this method's conduction edges were within about 0.8 eV, as often high as low. MgO's was about 3 eV too low, and that of an oxide of Al and Ti 1.5 eV too high. So a change in the barrier for electrons between insulators was no better than predicting none.", "caveats": ["By our own rule, a cell is partly crystallised if its cations' strongest Bragg peak is over half a perfect crystal's. Glassy ones have 0.15 to 0.4 of it, and some lie between.", "The hybrid's gaps of these glasses can miss those of real films by about 2 eV either way. Silica's is 9.9 eV against a measured 8.9 (Afanas'ev and Stesmans, 2000), and MgO's barriers on GaN are 2.3 eV for holes and 0.1 for electrons, against a measured 1.2 and 2.8 (Supardan and colleagues, 2019)."], "quench_ps": 13.8, "partly_crystallised": false, "density_g_cm3": 3.829, "optical_permittivity_zz": 3.049, "gap_ev": {"r2scan": 2.664, "hse06": 3.471, "dielectric_dependent_pbe0": 4.807, "dielectric_dependent_pbe0_with_vibrations": 4.767}, "cations": {"Si": {"anions_around": 4.0, "median_bond_angstrom": 1.665}, "Sr": {"anions_around": 6.069, "median_bond_angstrom": 2.568}}, "largest_force_left_ev_angstrom": 0.063, "structure_from_learned_potential": {"lattice_angstrom": [[12.032, 0.0, 0.0], [0.0, 12.032, 0.0], [0.0, 0.0, 12.032]], "sites_fractional": [["Si", 0.6621, 0.6991, 0.792], ["N", 0.9032, 0.2828, 0.4688], ["N", 0.4679, 0.1388, 0.9958], ["Si", 0.6155, 0.3886, 0.443], ["O", 0.7028, 0.0747, 0.0314], ["N", 0.4584, 0.8258, 0.3338], ["O", 0.7308, 0.7716, 0.8865], ["O", 0.0625, 0.8368, 0.1288], ["Sr", 0.4892, 0.1705, 0.3739], ["O", 0.0663, 0.744, 0.6349], ["Sr", 0.2249, 0.6181, 0.9039], ["O", 0.3772, 0.8103, 0.9588], ["O", 0.7162, 0.568, 0.8054], ["N", 0.3246, 0.0317, 0.3577], ["O", 0.8929, 0.1337, 0.8455], ["Si", 0.3691, 0.9107, 0.6838], ["Sr", 0.2518, 0.7098, 0.5606], ["O", 0.0507, 0.3726, 0.2685], ["Si", 0.125, 0.4352, 0.3679], ["Sr", 0.8864, 0.4723, 0.3534], ["O", 0.2794, 0.2671, 0.802], ["Si", 0.8044, 0.2257, 0.3858], ["Sr", 0.3571, 0.4382, 0.4721], ["Sr", 0.8805, 0.7517, 0.5175], ["Sr", 0.1935, 0.9069, 0.877], ["O", 0.4354, 0.2437, 0.5838], ["O", 0.7715, 0.6908, 0.3489], ["O", 0.7728, 0.7896, 0.1472], ["Sr", 0.7873, 0.9625, 0.8809], ["Sr", 0.5425, 0.4626, 0.8752], ["Sr", 0.861, 0.1207, 0.1656], ["O", 0.3953, 0.629, 0.4316], ["O", 0.2847, 0.0114, 0.7202], ["Si", 0.5057, 0.3411, 0.6486], ["Si", 0.9976, 0.1189, 0.9276], ["O", 0.8783, 0.4324, 0.725], ["Sr", 0.3541, 0.9059, 0.1595], ["O", 0.0707, 0.7417, 0.8639], ["N", 0.8025, 0.0852, 0.3656], ["O", 0.1447, 0.5483, 0.0695], ["Sr", 0.6525, 0.4113, 0.1985], ["Si", 0.2972, 0.4038, 0.795], ["O", 0.5606, 0.1773, 0.1752], ["O", 0.66, 0.6073, 0.1667], ["Si", 0.5747, 0.0756, 0.0718], ["Si", 0.4406, 0.7977, 0.8385], ["Sr", 0.5983, 0.6466, 0.475], ["Sr", 0.0473, 0.5013, 0.6093], ["O", 0.5466, 0.953, 0.1196], ["Si", 0.8267, 0.0006, 0.4777], ["N", 0.3803, 0.8834, 0.5503], ["O", 0.8031, 0.2884, 0.2625], ["Sr", 0.1257, 0.6629, 0.2358], ["Sr", 0.4571, 0.1323, 0.7946], ["Si", 0.4149, 0.9373, 0.4197], ["O", 0.3429, 0.4477, 0.9171], ["Sr", 0.6561, 0.9056, 0.2961], ["O", 0.9014, 0.5212, 0.9247], ["O", 0.2481, 0.448, 0.3098], ["O", 0.5842, 0.2881, 0.7456], ["O", 0.1051, 0.0914, 0.8528], ["O", 0.6941, 0.4824, 0.3906], ["N", 0.4845, 0.9192, 0.7726], ["O", 0.0889, 0.1275, 0.4791], ["O", 0.9105, 0.6464, 0.7383], ["N", 0.5688, 0.4327, 0.5653], ["O", 0.3428, 0.2593, 0.1483], ["N", 0.1876, 0.4764, 0.7511], ["O", 0.6826, 0.2657, 0.4499], ["O", 0.2378, 0.772, 0.3667], ["Sr", 0.2437, 0.1818, 0.6114], ["Sr", 0.1897, 0.2009, 0.2911], ["O", 0.3461, 0.6727, 0.2068], ["Sr", 0.1282, 0.9489, 0.3917], ["Sr", 0.5869, 0.7559, 0.0492], ["Sr", 0.6158, 0.928, 0.6071], ["O", 0.9494, 0.9404, 0.4909], ["O", 0.9753, 0.0097, 0.0147], ["Sr", 0.9922, 0.4337, 0.0889], ["Sr", 0.7841, 0.2659, 0.6504], ["O", 0.7959, 0.0598, 0.6], ["O", 0.9315, 0.8708, 0.7611], ["O", 0.8829, 0.5946, 0.1794], ["O", 0.7482, 0.8887, 0.4699], ["O", 0.5384, 0.9989, 0.4407], ["O", 0.0306, 0.2466, 0.647], ["O", 0.1958, 0.9995, 0.0593], ["Si", 0.4658, 0.2446, 0.093], ["Si", 0.7718, 0.6702, 0.2147], ["O", 0.023, 0.2298, 0.0033], ["N", 0.1448, 0.3388, 0.4746], ["Sr", 0.9929, 0.0413, 0.6673], ["N", 0.5288, 0.6874, 0.8437], ["Si", 0.035, 0.251, 0.508], ["O", 0.4107, 0.4201, 0.7136], ["Si", 0.9983, 0.7547, 0.751], ["Si", 0.8507, 0.5386, 0.8024], ["Sr", 0.2451, 0.1823, 0.9821], ["Si", 0.0751, 0.9688, 0.1125], ["N", 0.0662, 0.5557, 0.4151], ["O", 0.5145, 0.3705, 0.352], ["O", 0.6761, 0.7354, 0.6618], ["O", 0.3237, 0.7885, 0.7501], ["Si", 0.3638, 0.7208, 0.3333], ["Sr", 0.3299, 0.4774, 0.1345], ["O", 0.5154, 0.3666, 0.0621], ["Sr", 0.9211, 0.7185, 0.013], ["Sr", 0.0407, 0.3377, 0.8168], ["O", 0.053, 0.0466, 0.2195]]}, "structure_after_r2scan": {"lattice_angstrom": [[12.016, 0.298, -0.134], [0.298, 11.888, -0.056], [-0.134, -0.056, 12.234]], "sites_fractional": [["Si", 0.6607, 0.6983, 0.7924], ["N", 0.9014, 0.2834, 0.4658], ["N", 0.4627, 0.1355, 0.0004], ["Si", 0.6101, 0.3871, 0.4477], ["O", 0.695, 0.062, 0.0308], ["N", 0.4561, 0.8181, 0.3443], ["O", 0.7299, 0.7774, 0.8801], ["O", 0.0632, 0.84, 0.1277], ["Sr", 0.4945, 0.1647, 0.3734], ["O", 0.064, 0.7412, 0.6373], ["Sr", 0.2215, 0.617, 0.904], ["O", 0.3803, 0.8176, 0.9551], ["O", 0.7216, 0.5669, 0.809], ["N", 0.3266, 0.0336, 0.3548], ["O", 0.8867, 0.1426, 0.8443], ["Si", 0.37, 0.9145, 0.6843], ["Sr", 0.2514, 0.7151, 0.5661], ["O", 0.0484, 0.3801, 0.2683], ["Si", 0.1148, 0.4451, 0.3705], ["Sr", 0.8747, 0.4713, 0.3447], ["O", 0.2835, 0.2651, 0.8057], ["Si", 0.8033, 0.2225, 0.3862], ["Sr", 0.3515, 0.4357, 0.4754], ["Sr", 0.9108, 0.7416, 0.4851], ["Sr", 0.1947, 0.9086, 0.8759], ["O", 0.4373, 0.2422, 0.5846], ["O", 0.7707, 0.6866, 0.3359], ["O", 0.7753, 0.7918, 0.1428], ["Sr", 0.7843, 0.9712, 0.8719], ["Sr", 0.5454, 0.4628, 0.8798], ["Sr", 0.8466, 0.1085, 0.1687], ["O", 0.3937, 0.6256, 0.4402], ["O", 0.2836, 0.0164, 0.7256], ["Si", 0.5094, 0.3358, 0.6513], ["Si", 0.9932, 0.1253, 0.9259], ["O", 0.8844, 0.4335, 0.7234], ["Sr", 0.3547, 0.8971, 0.1639], ["O", 0.0687, 0.7489, 0.8608], ["N", 0.8021, 0.0801, 0.3663], ["O", 0.1451, 0.5519, 0.0677], ["Sr", 0.6381, 0.4122, 0.2068], ["Si", 0.3015, 0.4024, 0.7972], ["O", 0.5588, 0.1732, 0.177], ["O", 0.6766, 0.6002, 0.1499], ["Si", 0.5697, 0.0681, 0.0764], ["Si", 0.4422, 0.7985, 0.8374], ["Sr", 0.594, 0.6473, 0.4879], ["Sr", 0.0441, 0.5036, 0.6109], ["O", 0.5443, 0.9483, 0.1296], ["Si", 0.8314, 0.9969, 0.4773], ["N", 0.3704, 0.8907, 0.5513], ["O", 0.7948, 0.2837, 0.264], ["Sr", 0.1218, 0.6604, 0.2382], ["Sr", 0.4598, 0.1321, 0.8008], ["Si", 0.4134, 0.9358, 0.4241], ["O", 0.3469, 0.449, 0.9169], ["Sr", 0.6547, 0.8884, 0.3047], ["O", 0.9167, 0.5245, 0.9191], ["O", 0.2357, 0.469, 0.3166], ["O", 0.5921, 0.2768, 0.7446], ["O", 0.1001, 0.0934, 0.8518], ["O", 0.6833, 0.4823, 0.3963], ["N", 0.4882, 0.9169, 0.7702], ["O", 0.0951, 0.1306, 0.4742], ["O", 0.9099, 0.6497, 0.7387], ["N", 0.5677, 0.4284, 0.5708], ["O", 0.3377, 0.2616, 0.1491], ["N", 0.1898, 0.4765, 0.7494], ["O", 0.6821, 0.2628, 0.4506], ["O", 0.2334, 0.7697, 0.3713], ["Sr", 0.249, 0.1807, 0.608], ["Sr", 0.1851, 0.2014, 0.2899], ["O", 0.346, 0.6693, 0.2153], ["Sr", 0.1307, 0.9536, 0.3854], ["Sr", 0.5998, 0.7617, 0.0387], ["Sr", 0.6285, 0.9284, 0.6113], ["O", 0.9592, 0.9391, 0.4869], ["O", 0.9743, 0.0166, 0.012], ["Sr", 0.9957, 0.4336, 0.0848], ["Sr", 0.7868, 0.2699, 0.6492], ["O", 0.802, 0.0611, 0.5961], ["O", 0.9256, 0.8784, 0.7554], ["O", 0.899, 0.6, 0.1749], ["O", 0.7586, 0.883, 0.4729], ["O", 0.5378, 0.9905, 0.4487], ["O", 0.0362, 0.2478, 0.6416], ["O", 0.1953, 0.9987, 0.0594], ["Si", 0.4611, 0.2432, 0.0954], ["Si", 0.7804, 0.6693, 0.2037], ["O", 0.0249, 0.2365, 0.9981], ["N", 0.1402, 0.3452, 0.4726], ["Sr", 0.9984, 0.0405, 0.6644], ["N", 0.5311, 0.6838, 0.8461], ["Si", 0.0355, 0.2543, 0.5052], ["O", 0.4156, 0.4147, 0.7209], ["Si", 0.9935, 0.7583, 0.7485], ["Si", 0.8572, 0.541, 0.8013], ["Sr", 0.2431, 0.1803, 0.9829], ["Si", 0.0748, 0.9726, 0.1091], ["N", 0.0438, 0.5651, 0.4166], ["O", 0.5072, 0.3691, 0.3586], ["O", 0.6638, 0.7308, 0.6641], ["O", 0.3268, 0.792, 0.7479], ["Si", 0.3611, 0.7166, 0.3408], ["Sr", 0.3246, 0.4777, 0.1407], ["O", 0.5089, 0.3646, 0.0669], ["Sr", 0.9302, 0.7208, 0.0106], ["Sr", 0.0503, 0.3358, 0.8126], ["O", 0.0509, 0.0516, 0.2151]]}, "run_times": ["r²SCAN and HSE06 on the channel's crystal in our DFT code (4 atoms): 11 s on 16 vCPUs (Intel Xeon).", "melt, quench and vibrations of the glass with PET-MAD, 6 runs (109 atoms): 2,587 to 2,991 s each on 4 vCPUs (AMD EPYC).", "r²SCAN relaxation of the glass in our DFT code, 6 runs (109 atoms): 108 to 742 s each on 16 vCPUs (AMD EPYC, Intel Xeon).", "levels of the glass in our DFT code, once with HSE06 and twice with dielectric-dependent PBE0, 6 runs (109 atoms): 178 to 311 s each on 16 vCPUs (AMD EPYC).", "melt and quench of the insulator on the channel with PET-MAD, 10 runs (290 atoms): 871 to 2,170 s each on 16 vCPUs (AMD EPYC, Intel Xeon).", "r²SCAN relaxation of the stack in our DFT code, 10 runs (380 atoms): 400 to 1,351 s each on 16 vCPUs (AMD EPYC, Intel Xeon)."]}